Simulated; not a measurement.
{"formula": "C2H4K2N2O5", "space_group": "P2_1/c", "property": "point defect", "of": {"defect": "K vacancy", "site": ["K", "4e", 0.1868, 0.7376, 0.22]}, "method": {"name": "HSE06 supercell at one k-point, with the atoms held where r²SCAN+rVV10 left them after a search in PBEsol, and corrected for its size", "program": "VASP 6.6.1, with our DFT code for the band gap and the permittivities, and pydefect 0.10.1 for the correction", "known_error": "This sort of defect wasn't checked systematically, but donors' levels deeper than 0.1 eV were 0.3 eV from measured ones on average, and anion vacancies' 0.5 eV; it binds localised holes less deeply than our study in r²SCAN, by up to 2 eV in the widest gaps."}, "notes": ["The remaining notes are on the crystal's structure and ground state.", "The gap in r²SCAN+rVV10 is typically 20 to 30% too narrow, by our tests."], "caution": "Some of these results are doubtful; see the notes after them.", "values": {"host_band_gap_eV": 4.5, "stable_charges": [0, -1], "further_charges_may_be_stable": true, "transition_levels": [{"charges": "0/-1", "above_valence_band_eV": 0.66, "below_conduction_band_eV": 3.85}]}, "structure": {"cell": {"a": 7.73, "b": 13.367, "c": 7.045, "beta": 109.96}, "sites": [["K", "4e", 0.1192, 0.0286, 0.3225], ["K", "4e", 0.1868, 0.7376, 0.22], ["C", "4e", 0.1841, 0.1896, 0.7397], ["C", "4e", 0.3493, 0.1236, 0.8556], ["O", "4e", 0.0381, 0.1482, 0.6319], ["O", "4e", 0.1916, 0.595, 0.5137], ["O", "4e", 0.2086, 0.2176, 0.2639], ["O", "4e", 0.2665, 0.5366, 0.2054], ["O", "4e", 0.4444, 0.6596, 0.0305], ["N", "4e", 0.2594, 0.5067, 0.5222], ["N", "4e", 0.2959, 0.0199, 0.8635], ["H", "4e", 0.4089, 0.1508, 1.0101], ["H", "4e", 0.4176, 0.6055, 0.1094], ["H", "4e", 0.4524, 0.1261, 0.7814], ["H", "4e", 0.4279, 0.1806, 0.3941]], "relaxed_in": "r²SCAN+rVV10", "starting_structure": "a measured one from the Crystallography Open Database"}, "ground_state": {"method": "r²SCAN+rVV10", "program": "our DFT code", "energy_above_hull_meV_per_atom": 331, "magnetic_order": "none"}, "notes_on_the_results": {"notes": ["Charges from +3 to −1 were calculated, in a supercell of 120 atoms whose images lie 8.5 Å apart. There, at one mean-value k-point, away from Γ, VASP relaxed nine defect structures with PBEsol, and then, with r²SCAN+rVV10, the best at each charge that the defect held. A relaxation stops, often at its first step in the second functional, once it is predicted to gain under 4 meV more in the first or 8 meV in the second, and that gain is counted. One that runs out of steps may have up to 50 meV left. The size correction (after Kumagai and Oba) uses a static permittivity of 4.5 to 5.5 by axis. Of two sites it is on the one that is lowest at a charge of +1, by 0.06 eV in PBEsol. Its other charges were started only there, and on another site its levels may differ.", "VASP then ran HSE06 on two of the defect's structures and on the perfect cell, with the atoms held. Those are the states that were stable in r²SCAN or might become so, and the hybrid hasn't tested any other charge. The valence-band top is the perfect cell's highest level, moved by r²SCAN's step from its k-point to the true top, and the gap of 4.5 eV is HSE06's by our DFT code.", "As the Fermi level rises through the gap, the defect's charge goes from 0 to −1. (0/−1) lies 0.66 eV above the valence-band top and 3.85 eV below the conduction-band bottom. No positive state was found to be stable in the gap (but no starting structure put a second hole into the first one's distortion).", "Counting from the valence-band top, the study from r²SCAN+rVV10's energies, in the same gap, has (0/−1) at 1.76 eV. That study's energy at a charge of 0 isn't plain r²SCAN's, whose self-interaction tends to spread a carrier. The trapped hole's energy is taken from its orbital, as calculated in the same structure without that carrier.", "At a charge of 0, with one unpaired electron and 84% of the atoms' spin on two O and one N, its 8 nearest O (at first 2.67 to 3.11 Å away) move by up to 0.4 Å outwards, its nearest H (at first 2.80 Å away) moves by under 0.05 Å on average, and its nearest C (at first 3.13 Å away) moves about 0.15 Å outwards. At a charge of −1, its 8 nearest O (at first 2.67 to 3.11 Å away) move by up to 0.3 Å outwards, its nearest H (at first 2.80 Å away) moves about 0.05 Å outwards, and its nearest C (at first 3.13 Å away) moves about 0.15 Å outwards.", "With self-interaction taken out, the study in r²SCAN traps a hole 1.76 eV from the valence-band top, at a charge of 0. Methods can differ by half an eV or more on such a carrier, even on one structure.", "HSE06 often makes so wide a gap too narrow, by a few tenths of an eV or, in the widest, by over 2 eV, so levels may lie further from one edge or both than is given, and one just inside the true gap may be missed."]}, "run_times": {"this_property": ["Our DFT code, r²SCAN single point, 2 runs (60 atoms): 10 s (20 k-points) and 21 s (60 k-points) on 16 vCPUs (AMD EPYC).", "Our DFT code, r²SCAN single point with band energies, 3 runs (60 atoms): from 14 s (32 k-points, bands at 4 k-points) to 28 s (20 k-points, bands at 81 k-points) on 16 vCPUs (AMD EPYC), summing to 67 s.", "Our DFT code, HSE06 single point with band energies (60 atoms, 10 k-points, bands at 2 k-points): 2.9 min on 32 vCPUs (AMD EPYC).", "Our DFT code, r²SCAN DFPT Γ-point phonons, permittivity and Born charges with their ground state (60 atoms, 20 k-points, further k-points of its own for the field's response): 3.7 min on 16 vCPUs (AMD EPYC).", "pydefect, finite-size charge corrections, 25 runs: 2 to 8 s each on 4 vCPUs, summing to 82 s.", "Its runs, timed or not, include those on the perfect crystal, and the semilocal search for the defect's structures."]}}